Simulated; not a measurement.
{"material": "Cd(0001) on TiO₂(001) (anatase structure)", "family": "metal films on oxides and halides", "design": {"metal": "Cd(0001)", "substrate": "anatase(001)"}, "interface": "Cd(0001) on TiO₂(001) (anatase structure)", "metal_structure": "hcp", "model": "A clean film on a clean face, at 0 K. It is strained to a common cell with at least six of its atoms to a layer, and never to a smaller one or a multiple of that, even where the two lattices match, so it usually meets the face at many different sites. The work of adhesion is the work to part them, or twice the metal's surface energy if that is less. The contact angle follows from it by the Young–Dupré equation.", "method": "r²SCAN+rVV10 with PAW at 450 eV, in the DFT code. The learned potential PET-MAD searched for the face's reconstruction and the film's placing, and DFT relaxed the lowest that it found, with the ceramic's lower half held and the film's outer layers rigid. There is no dipole correction. Each material's crystal and surface energy, and an insulator's band edges, were calculated once beforehand, and aren't among this design's timed runs.", "check_against_measurements": {"summary": "The work of adhesion was compared with published wetting, mostly read at second hand (Harding 1970, Ogino 1973, Li 1992, Gladkikh 2015, and others). Nearly all is of liquid drops, whose works were divided by 0.78, the median ratio of the liquids' measured tensions to the calculated surface energies. On 46 pairs, changes were 0.73 J/m² off, against 0.84 for predicting none, but changes of substrate alone were no better than predicting none, and Fe, Co and Ni on silica came out about 1 J/m² too low. So the least change is supported only for a change of metal. A single contact angle, fitted to all pairs, does better, at 0.60. Pairs that reacted in the laboratory were left out, though some are allowed here, such as Ti on MgO. The angle was not scored, and the height and the barrier are unchecked. Three pairs that were found later, on Y₂O₃ and BaTiO₃, were missed by 0.4 to 0.6 J/m², and leave those figures nearly as they are. Only 16 of the listed crystals were compared, so the rest are unchecked, as are films of Sb, Bi and compounds.", "properties": {"work of adhesion": {"bar": "missed, with an error in a change of 0.73 J/m² where at most 0.45 was allowed, and 73% of signs right where 80% were needed", "least_change_taken_as_resolved": "0.8 J/m²"}}, "failed": {"a work of adhesion's change between two substrates": "an error in a change of 0.68 J/m², against a bar of 0.45 and 0.60 for predicting no change"}}, "warnings": ["A barrier below about 1 eV may be no barrier at all, since r²SCAN's Fermi level stops near its own conduction edge, which lies up to 0.8 eV below HSE06's.", "There is no Hubbard U, and no spin unless the metal is a magnet, so electrons that pass to the oxide's cations are poorly described."], "work_of_adhesion_J_per_m2": 0.6, "work_to_part_J_per_m2": 0.6, "work_to_part_before_sides_relax_J_per_m2": 0.68, "work_to_part_by_PET_MAD_J_per_m2": 0.34, "given_back_as_sides_relax_J_per_m2": {"film": 0.03, "ceramic": 0.05}, "contact_angle_degrees": 72, "metal_surface_energy_J_per_m2": 0.46, "ceramic_surface_energy_mean_of_both_faces_J_per_m2": 1.35, "first_layer_above_highest_ceramic_atom_angstrom": 2.51, "first_layer_to_nearest_ceramic_atom": {"Cd–O": {"least_angstrom": 2.38, "mean_angstrom": 2.94, "film_atoms": 9, "film_atoms_near_the_least": 4, "near_means_within_angstrom": 0.35}, "Cd–Ti": {"least_angstrom": 3.23, "mean_angstrom": 3.45, "film_atoms": 9, "film_atoms_near_the_least": 6, "near_means_within_angstrom": 0.35}}, "in_the_top_angstrom_of_a_cell_of_the_bare_face": "2 O and 1 Ti", "area_angstrom2": 71.3, "film_principal_strains": [0.0384, -0.0008], "angle_as_laid_between_film_shortest_in_plane_bond_and_face_shortest_repeat_degrees": 15.9, "k_mesh": [5, 2, 1], "electron_barrier_with_HSE06_edges_eV": 0.06, "ceramic_HSE06_gap_on_its_mesh_eV": 3.67, "barrier_range_over_the_middle_atoms_eV": 0.42, "barrier_definition": "The bulk's HSE06 conduction edge, lined up on the electrostatic potential at the slab's middle atoms, less the slab's r²SCAN+rVV10 Fermi level. The range is the span of those atoms' line-ups. That span is between single sites of a thin, relaxed slab, and isn't the mean's error. In 173 test designs the innermost atoms alone moved the mean by at most about 0.25 eV.", "bulk_HSE06_and_r2SCAN_edges_seconds_on_16_CPUs": 140, "structure_relaxed_by_PET_MAD": {"cell_angstrom": [[3.776, 3.776, 0.0], [-7.551, 11.327, 0.0], [0.0, 0.0, 30.291]], "elements": ["O", "O", "O", "O", "O", "Ti", "Ti", "Ti", "Ti", "Ti", "O", "O", "O", "O", "O", "O", "O", "O", "O", "O", "Ti", "Ti", "Ti", "Ti", "Ti", "O", "O", "O", "O", "O", "O", "O", "O", "O", "O", "Ti", "Ti", "Ti", "Ti", "Ti", "O", "O", "O", "O", "O", "O", "O", "O", "O", "O", "Ti", "Ti", "Ti", "Ti", "Ti", "O", "O", "O", "O", "O", "Cd", "Cd", "Cd", "Cd", "Cd", "Cd", "Cd", "Cd", "Cd", "Cd", "Cd", "Cd", "Cd", "Cd", "Cd", "Cd", "Cd", "Cd", "Cd", "Cd", "Cd", "Cd", "Cd", "Cd", "Cd", "Cd", "Cd", "Cd", "Cd", "Cd", "Cd", "Cd", "Cd", "Cd", "Cd", "Cd"], "positions_angstrom": [[-3.775, 9.238, 5.5], [-3.775, 13.013, 5.5], [0.001, 1.686, 5.5], [0.001, 5.462, 5.5], [0.001, 9.238, 5.5], [-3.775, 7.588, 6.056], [-3.775, 11.364, 6.056], [0.001, 0.037, 6.056], [0.001, 3.813, 6.056], [0.001, 7.588, 6.056], [-1.887, 7.357, 6.418], [-1.887, 11.133, 6.418], [-5.663, 11.133, 6.418], [1.888, 3.582, 6.418], [-1.887, 3.582, 6.418], [-3.775, 7.643, 7.98], [-3.775, 11.419, 7.98], [0.0, 0.092, 7.98], [0.0, 3.867, 7.98], [0.0, 7.643, 7.98], [-1.887, 7.518, 8.373], [-1.887, 11.294, 8.373], [-5.662, 11.294, 8.373], [1.889, 3.743, 8.373], [-1.887, 3.743, 8.373], [-1.888, 9.439, 8.784], [-5.664, 9.439, 8.784], [1.888, 1.888, 8.784], [1.888, 5.664, 8.784], [-1.888, 5.664, 8.784], [-1.889, 7.552, 10.375], [-1.897, 11.327, 10.381], [-5.655, 11.327, 10.376], [1.882, 3.776, 10.379], [-1.878, 3.778, 10.38], [-1.887, 9.393, 10.749], [-5.67, 9.394, 10.749], [-5.655, 13.167, 10.748], [1.886, 5.618, 10.749], [-1.879, 5.619, 10.747], [-3.781, 9.508, 11.161], [-3.776, 13.31, 11.178], [0.006, 1.954, 11.162], [0.002, 5.754, 11.163], [-3.769, 5.739, 11.17], [-1.883, 9.265, 12.734], [-5.676, 9.284, 12.752], [-5.651, 13.018, 12.749], [1.883, 5.512, 12.744], [-1.877, 5.528, 12.753], [-3.779, 9.443, 13.067], [-3.78, 13.266, 13.094], [0.004, 1.902, 13.064], [0.003, 5.751, 13.08], [-3.774, 5.682, 13.073], [-3.795, 7.416, 13.654], [-3.741, 11.131, 13.681], [-3.808, 14.976, 13.646], [0.02, 3.602, 13.643], [0.016, 7.455, 13.601], [1.873, 9.393, 16.574], [1.046, 6.458, 16.496], [3.936, 7.331, 16.018], [-0.198, 11.463, 16.047], [-1.138, 8.609, 16.573], [-2.254, 13.548, 16.634], [0.576, 14.544, 16.065], [-4.415, 15.586, 16.176], [-1.579, 16.549, 16.632], [1.394, 11.074, 19.212], [0.572, 8.13, 19.256], [3.515, 8.961, 19.265], [-0.658, 13.164, 19.264], [-1.529, 10.257, 19.234], [-2.808, 15.26, 19.245], [0.148, 16.088, 19.252], [2.684, 6.036, 19.21], [-1.962, 18.227, 19.217], [1.863, 9.44, 22.006], [1.024, 6.503, 22.006], [3.96, 7.342, 22.006], [-0.235, 11.537, 22.006], [-1.074, 8.601, 22.006], [-2.332, 13.635, 22.006], [0.604, 14.474, 22.006], [-4.43, 15.733, 22.006], [-1.493, 16.572, 22.006], [1.443, 11.118, 24.791], [0.604, 8.181, 24.791], [3.541, 9.02, 24.791], [-0.654, 13.216, 24.791], [-1.493, 10.279, 24.791], [-2.752, 15.313, 24.791], [0.185, 16.152, 24.791], [2.702, 6.084, 24.791], [-1.913, 18.25, 24.791]]}, "structure_relaxed_by_DFT": {"cell_angstrom": [[3.776, 3.776, 0.0], [-7.551, 11.327, 0.0], [0.0, 0.0, 30.291]], "elements": ["O", "O", "O", "O", "O", "Ti", "Ti", "Ti", "Ti", "Ti", "O", "O", "O", "O", "O", "O", "O", "O", "O", "O", "Ti", "Ti", "Ti", "Ti", "Ti", "O", "O", "O", "O", "O", "O", "O", "O", "O", "O", "Ti", "Ti", "Ti", "Ti", "Ti", "O", "O", "O", "O", "O", "O", "O", "O", "O", "O", "Ti", "Ti", "Ti", "Ti", "Ti", "O", "O", "O", "O", "O", "Cd", "Cd", "Cd", "Cd", "Cd", "Cd", "Cd", "Cd", "Cd", "Cd", "Cd", "Cd", "Cd", "Cd", "Cd", "Cd", "Cd", "Cd", "Cd", "Cd", "Cd", "Cd", "Cd", "Cd", "Cd", "Cd", "Cd", "Cd", "Cd", "Cd", "Cd", "Cd", "Cd", "Cd", "Cd", "Cd"], "positions_angstrom": [[-3.775, 9.238, 5.5], [-3.775, 13.013, 5.5], [0.001, 1.686, 5.5], [0.001, 5.462, 5.5], [0.001, 9.238, 5.5], [-3.775, 7.588, 6.056], [-3.775, 11.364, 6.056], [0.001, 0.037, 6.056], [0.001, 3.813, 6.056], [0.001, 7.588, 6.056], [-1.887, 7.357, 6.418], [-1.887, 11.133, 6.418], [-5.663, 11.133, 6.418], [1.888, 3.582, 6.418], [-1.887, 3.582, 6.418], [-3.775, 7.643, 7.98], [-3.775, 11.419, 7.98], [0.0, 0.092, 7.98], [0.0, 3.867, 7.98], [0.0, 7.643, 7.98], [-1.887, 7.518, 8.373], [-1.887, 11.294, 8.373], [-5.662, 11.294, 8.373], [1.889, 3.743, 8.373], [-1.887, 3.743, 8.373], [-1.888, 9.439, 8.784], [-5.664, 9.439, 8.784], [1.888, 1.888, 8.784], [1.888, 5.664, 8.784], [-1.888, 5.664, 8.784], [-1.898, 7.545, 10.358], [-1.899, 11.322, 10.364], [-5.666, 11.323, 10.36], [1.884, 3.772, 10.364], [-1.886, 3.772, 10.361], [-1.893, 9.422, 10.759], [-5.675, 9.424, 10.758], [-5.661, 13.198, 10.756], [1.88, 5.65, 10.758], [-1.89, 5.65, 10.756], [-3.787, 9.473, 11.16], [-3.782, 13.262, 11.181], [0.002, 1.927, 11.162], [-0.006, 5.713, 11.169], [-3.778, 5.694, 11.171], [-1.891, 9.318, 12.725], [-5.681, 9.362, 12.747], [-5.661, 13.095, 12.749], [1.886, 5.601, 12.733], [-1.891, 5.583, 12.747], [-3.786, 9.468, 13.072], [-3.784, 13.301, 13.105], [-0.0, 1.963, 13.068], [-0.007, 5.758, 13.092], [-3.781, 5.697, 13.086], [-3.804, 7.453, 13.595], [-3.741, 11.177, 13.642], [-3.816, 15.035, 13.591], [0.023, 3.7, 13.579], [0.001, 7.477, 13.596], [1.87, 9.4, 16.323], [1.064, 6.469, 16.261], [3.969, 7.343, 15.945], [-0.19, 11.496, 15.951], [-1.095, 8.579, 16.246], [-2.268, 13.58, 16.358], [0.628, 14.531, 15.963], [-4.414, 15.63, 16.008], [-1.539, 16.544, 16.333], [1.4, 11.068, 18.905], [0.569, 8.113, 18.944], [3.52, 8.948, 18.968], [-0.654, 13.156, 18.976], [-1.519, 10.246, 18.925], [-2.798, 15.251, 18.93], [0.155, 16.077, 18.954], [2.693, 6.028, 18.955], [-1.951, 18.217, 18.902], [1.85, 9.401, 21.641], [1.011, 6.465, 21.641], [3.947, 7.304, 21.641], [-0.248, 11.499, 21.641], [-1.087, 8.562, 21.641], [-2.346, 13.597, 21.641], [0.591, 14.436, 21.641], [-4.443, 15.694, 21.641], [-1.506, 16.533, 21.641], [1.43, 11.08, 24.427], [0.591, 8.143, 24.427], [3.528, 8.982, 24.427], [-0.667, 13.177, 24.427], [-1.506, 10.24, 24.427], [-2.765, 15.275, 24.427], [0.172, 16.114, 24.427], [2.689, 6.045, 24.427], [-1.926, 18.211, 24.427]]}, "run_times": ["search of a film's placings with PET-MAD (96 atoms): 45 s on 16 vCPUs (Intel Xeon).", "r²SCAN+rVV10 relaxation of a slab, 5 runs (36 to 96 atoms): 23 to 496 s each on 16 vCPUs (AMD EPYC, Intel Xeon).", "r²SCAN+rVV10 levels of a slab (96 atoms): 92 s on 16 vCPUs (AMD EPYC)."]}